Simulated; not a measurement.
{"formula": "Cs3InS3", "space_group": "C2/m", "property": "electric field gradients and quadrupole couplings", "method": {"name": "r²SCAN+rVV10", "program": "dft", "known_error": "In our tests on 74 crystals, 83 quadrupole couplings of various elements lay typically 10% from the measured ones, and within 25% four times in five, though small ones can be far off."}, "notes": ["The gradients are for atoms at rest. Vzz is the tensor's principal value of largest size. A coupling is the size of eQVzz/h, for the isotope's tabulated quadrupole moment Q (Stone, IAEA, INDC(NDS)-0833, 2021). A site's number counts its element's sites in the structure's order.", "Spin–orbit coupling is left out, which can move the gradients at and beside In. In our tests it moved some heavy elements' by next to nothing, and Bi's in Bi₂Se₃ by over half.", "The remaining notes are on the crystal's structure and ground state.", "The gap in r²SCAN+rVV10 is typically 20 to 30% too narrow, by our tests."], "caution": "The crystal's structure or ground state is in some doubt; see the notes after the results.", "values": {"sites": {"Cs1": {"Vzz_1e21_V_per_m2": -3.14, "asymmetry": 0.29, "isotope": "133Cs", "quadrupole_coupling_size_MHz": 0.261, "highest_NQR_line_MHz": 0.055}, "Cs2": {"Vzz_1e21_V_per_m2": 6.91, "asymmetry": 0.77, "isotope": "133Cs", "quadrupole_coupling_size_MHz": 0.573, "highest_NQR_line_MHz": 0.115}, "Cs3": {"Vzz_1e21_V_per_m2": -5.62, "asymmetry": 0.12, "isotope": "133Cs", "quadrupole_coupling_size_MHz": 0.466, "highest_NQR_line_MHz": 0.1}, "In": {"Vzz_1e21_V_per_m2": 11.1, "asymmetry": 0.48, "Vzz_axis": "at 89° to its shortest bond (to S)", "isotope": "115In", "quadrupole_coupling_size_MHz": 208, "highest_NQR_line_MHz": 33.9}, "S1": {"Vzz_1e21_V_per_m2": -7.84, "asymmetry": 0.76, "isotope": "33S", "quadrupole_coupling_size_MHz": 13.2, "highest_NQR_line_MHz": 7.18}, "S2": {"Vzz_1e21_V_per_m2": 10.5, "asymmetry": 0.16, "isotope": "33S", "quadrupole_coupling_size_MHz": 17.6, "highest_NQR_line_MHz": 8.84}}}, "structure": {"cell": {"a": 9.286, "b": 13.685, "c": 8.323, "beta": 103.55}, "sites": [["Cs", "4g", 0, 0.1741, 0], ["Cs", "4h", 0, 0.2572, 0.5], ["Cs", "4i", 0.3847, 0, 0.1492], ["In", "4i", 0.1688, 0, 0.6523], ["S", "4i", 0.1036, 0, 0.3396], ["S", "8j", 0.2063, 0.3538, 0.2201]], "relaxed_in": "r²SCAN+rVV10", "starting_structure": "a calculated one, made by putting other elements into a structure from the Materials Project or the Crystallography Open Database and relaxing it with the learned potential PET-OMat"}, "ground_state": {"method": "r²SCAN+rVV10", "program": "dft", "energy_above_hull_meV_per_atom": 0, "magnetic_order": "none"}, "notes_on_the_results": {"notes": ["By Löwdin's projections, In's p orbital along the axis of Vzz holds 0.51 electrons, and the two across it 0.55 each on average. These counts move charge from anions to cations, so they compare only between sites with like neighbours, and to about 0.03 electron. In our tests an imbalance of under 0.2 electron followed the gradient poorly.", "The remaining notes are on the crystal's structure and ground state.", "Learned potentials relaxed some other structures of this formula and put them higher, and DFT didn't calculate them, so one may still be lower."]}, "run_times": {"this_property": ["r²SCAN+rVV10 single point with electric field gradients (14 atoms, 84 k-points): 7 s on 16 vCPUs (AMD EPYC).", "r²SCAN+rVV10 single point (14 atoms, 84 k-points): 19 s on 16 vCPUs (Intel Xeon).", "Together these used 6.9 vCPU-minutes."]}}